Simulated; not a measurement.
{"formula": "CrSeS", "space_group": "P2_1/m", "property": "band gap", "method": {"name": "HSE06, without phonons or spin–orbit coupling", "program": "dft", "known_error": "In our tests HSE06 left no gap in two magnets that are measured to have one of about 1 eV or more."}, "notes": ["The calculation keeps the crystal's symmetry, so it could miss a gap that needs orbitals or charges to order, or atoms to pair.", "The remaining notes are on the crystal's structure and ground state.", "Without a U, r²SCAN+rVV10 can turn an insulating sulfide or selenide with moments into a metal, as r²SCAN did GaV₄S₈ in our tests, though most such metals had no gap in HSE06 either.", "r²SCAN+rVV10 can give a metal moments that are too large, or that the real one lacks, and can choose the wrong order."], "caution": "The crystal's structure or ground state is in some doubt; see the notes after the results.", "values": {"band_gap_eV": 0.0}, "structure": {"cell": {"a": 5.99, "b": 3.424, "c": 5.499, "beta": 89.48}, "sites": [["Cr", "2e", 0.2242, 0.25, 0.0042], ["Se", "2e", 0.5751, 0.25, 0.2488], ["S", "2e", 0.9173, 0.25, 0.7495]], "relaxed_in": "r²SCAN+rVV10", "starting_structure": "a calculated one from the Alexandria database"}, "ground_state": {"method": "r²SCAN+rVV10", "program": "dft", "energy_above_hull_meV_per_atom": 103, "band_gap_eV": 0.0, "magnetic_order": "ferromagnetic"}, "notes_on_the_results": {"notes": ["Neither spin has a gap at the Fermi level in HSE06.", "The remaining notes are on the crystal's structure and ground state.", "The crystal's relaxation moved far from the starting structure."]}, "run_times": {"this_property": ["HSE06 single point with band energies, 2 runs (6 atoms, 144 k-points, bands at 7 k-points, spin-polarised): 34 to 39 s each on 16 vCPUs (AMD EPYC).", "PBEsol+U single point, 6 runs (6 atoms, 45 k-points, spin-polarised): 4 to 7 s each on 4 vCPUs (Intel Xeon), summing to 35 s.", "PBEsol+U search for the lowest filling of the orbitals (6 atoms, 45 k-points, spin-polarised, light settings): 5 s on 4 vCPUs (Intel Xeon).", "Together these used 22 vCPU-minutes."]}}